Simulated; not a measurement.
{"material": "WRh₃ on AlGaN₂(10-10)", "family": "contacts to nitride semiconductors", "design": {"semiconductor": "AlGaN2", "face": "(10-10)", "contact": "WRh3"}, "name": "WRh₃ on AlGaN₂(10-10)", "semiconductor": "AlGaN2", "semiconductor_face": "(10-10)", "contact": "WRh3", "contact_structure": "relaxed from COD 1523678", "contact_space_group": "P6_3/mmc", "spin": "none, so any magnetic order is left out", "terminating_element": null, "segregated_element": null, "method": "Periodic cells of alternating semiconductor and contact, each with two interfaces and its own orientation of the contact, which takes the strain. The learned potential PET-MAD chose each cell's endings and arrangement. Our DFT code then relaxed all but the semiconductor's middle in r²SCAN (PAW, 480 eV). A barrier joins r²SCAN's Fermi level to the bulk's HSE06 band edges through the electrostatic potential in that middle, with spin–orbit coupling in the valence edge. It is the named face's, and the interface energy is the mean of that face's and the opposite one's. The interface energy is against the bulk semiconductor and the strained contact, whose strain energy is the learned potential's, at the chemical potentials given, which are in the middle of any range that is left free, and against the pure element for any added atoms. That with no reservoir has each cell at the potentials that favour it least, of those that the two crystals allow with the difference between the two mixed elements held as given. A relaxation has settled once its forces are under 0.12 eV/Å and the next step promises under 0.03 eV, or once they are under 0.35 eV/Å and two steps have gained under 0.03 eV.", "check_against_measurements": {"summary": "This method failed its comparison with measurements on such contacts. Against published electron barriers of 13 contacts on GaN and AlN, it was 1.16 eV off (root mean square), though studies of n-type and p-type layers differ by more than that among themselves. Within one study, the difference between two contacts was 1.00 eV off, which is worse than the 0.42 eV of predicting none. AlGaN₂, BN, most compounds and interface energies are unchecked. That comparison came before the search was made to favour stoichiometric faces, and a rerun of most of its cases was still worse than predicting none. The calculated gaps of GaN and AlN are 3.15 and 5.61 eV, against a measured 3.43 (Liu et al., MRS Proceedings) and 6.02 (Physical Review B 82, 075208, 2010). So these values are this method's, and aren't known to be a real contact's.", "properties": {}}, "notes": ["this face is nonpolar, but the ordered crystal's two sides differ, so the barrier is one side's, and is rough, as the potential's slope in the semiconductor's middle is followed in a straight line to the face", "every interface is clean and at 0 K; the search lets the outer 3 to 4 Å of each crystal mix, which for a reactive metal can take up most or all of the contact, as that may be only 11 Å thick", "the search is short and can miss the lowest arrangement, and the barriers have no image lowering or band bending", "the k-mesh is shifted to leave out the zone's centre, so states at a band's very edge aren't sampled; a negative barrier means that the Fermi level lies in the band, and its size is rough", "VASP supplied the band edges' small steps from the k-mesh to the true extrema, and the spin–orbit shift", "the two mixed elements' chemical potentials differ as the energies of formation of AlN and GaN do, or as nearly as the contact allows", "in choosing the cells, any more or less N than a stoichiometric face has was priced at whichever end of the semiconductor's range of chemical potentials favours it least", "AlGaN₂ is an ordered crystal, which stands for the alloy with equal parts"], "electron_barrier_eV": 2.21, "hole_barrier_eV": 1.98, "hse06_band_gap_eV": 4.18, "interface_energy_J_per_m2": 2.22, "interface_energy_with_no_reservoir_J_per_m2": 2.25, "values_are": "means over the cells", "cells_without_a_result": 0, "barrier_standard_error_eV": 0.16, "barrier_standard_error_is": "from the 0.27 eV by which such a contact's cells usually scatter", "chemical_potentials_against_the_elements_eV": {"Al": -2.6, "Ga": -0.65, "N": -0.65, "W": -0.56, "Rh": -0.19}, "cells": [{"contact_face": "(0001)", "contact_strains_percent": [-0.4, -6.8], "area_angstrom2": 48.1, "formula": "Al24Ga27N51Rh36W11", "electron_barrier_eV": 2.2, "hole_barrier_eV": 1.98, "interface_energy_J_per_m2": 2.32, "rough_electron_barrier_at_the_opposite_face_eV": 1.56, "k_mesh": [6, 4, 1], "largest_force_eV_per_angstrom": 0.072, "relaxation_settled": true, "thickest_mixed_layer_angstrom": 0.0, "contact_atoms": 47, "contact_atoms_over_3.6_angstrom_from_the_semiconductors": 32, "structure_from_the_learned_potential": {"lattice_angstrom": [[0.0, 5.098, 0.0], [-9.436, 0.0, 0.0], [4.623, 0.42, 36.979]], "species": ["W", "Rh", "W", "Rh", "Rh", "Rh", "Rh", "Rh", "Rh", "Rh", "Rh", "Rh", "Rh", "W", "Rh", "Ga", "N", "N", "Ga", "Ga", "N", "Al", "N", "Al", "N", "Al", "N", "N", "Ga", "N", "Ga", "N", "Ga", "Al", "N", "Al", "N", "Al", "N", "Ga", "N", "Ga", "N", "Ga", "N", "Al", "N", "Al", "N", "Al", "N", "Ga", "N", "Ga", "N", "Ga", "N", "Al", "N", "Al", "N", "Al", "N", "Ga", "N", "Ga", "N", "Ga", "N", "Al", "N", "Al", "N", "Al", "N", "Ga", "N", "Ga", "N", "Ga", "N", "Al", "N", "Al", "N", "Al", "N", "Ga", "N", "Ga", "N", "Ga", "N", "Al", "N", "Al", "Al", "N", "N", "N", "Ga", "N", "Ga", "N", "Ga", "N", "Al", "N", "Al", "Al", "N", "N", "N", "Ga", "N", "Ga", "Ga", "Rh", "Rh", "W", "Rh", "Rh", "Rh", "Rh", "W", "Rh", "Rh", "Rh", "Rh", "Rh", "Rh", "W", "W", "Rh", "Rh", "Rh", "Rh", "Rh", "Rh", "W", "W", "Rh", "Rh", "Rh", "Rh", "Rh", "Rh", "W", "W"], "cartesian_positions_angstrom": [[-4.585, 3.116, -14.538], [-2.178, 1.762, -14.546], [-9.329, 0.531, -14.459], [-6.965, 4.39, -14.424], [-9.3, 3.108, -14.369], [-6.945, 1.843, -14.325], [-4.601, 0.551, -14.199], [-2.282, 4.299, -14.157], [-3.454, 2.323, -12.397], [-6.005, 3.269, -12.269], [-8.537, 4.499, -12.175], [-1.375, 0.852, -12.183], [-8.582, 1.933, -12.138], [-6.229, 0.69, -11.723], [-3.734, 4.817, -11.678], [-1.426, 3.08, -10.804], [-1.934, 4.982, -10.596], [-7.762, 0.555, -10.484], [-7.521, 3.037, -10.356], [-4.616, 2.652, -10.318], [-4.948, 0.645, -10.246], [-1.633, 5.037, -8.702], [-1.55, 3.131, -8.739], [-7.882, 0.088, -8.604], [-7.827, 3.283, -8.553], [-4.743, 5.108, -8.516], [-4.701, 3.229, -8.53], [-0.053, 0.577, -7.789], [-0.025, 2.536, -7.768], [-3.136, 0.564, -7.718], [-3.08, 2.517, -7.727], [-6.324, 0.616, -7.672], [-6.274, 2.556, -7.644], [-6.298, 0.015, -5.861], [-6.288, 3.229, -5.87], [-3.138, 0.0, -5.888], [-3.135, 3.203, -5.921], [-9.446, 0.007, -5.918], [-9.437, 3.204, -5.944], [-7.864, 2.55, -4.994], [-7.864, 0.584, -4.994], [-4.718, 2.55, -4.994], [-4.718, 0.584, -4.994], [-1.573, 2.55, -4.994], [-1.573, 0.584, -4.994], [-4.718, 0.012, -3.178], [-4.718, 3.217, -3.178], [-1.573, 0.012, -3.178], [-1.573, 3.217, -3.178], [-7.864, 0.012, -3.178], [-7.864, 3.217, -3.178], [-6.291, 2.55, -2.27], [-6.291, 0.584, -2.27], [-3.145, 2.55, -2.27], [-3.145, 0.584, -2.27], [-9.436, 2.55, -2.27], [-9.436, 0.584, -2.27], [-3.145, 0.012, -0.454], [-3.145, 3.217, -0.454], [-9.436, 0.012, -0.454], [-9.436, 3.217, -0.454], [-6.291, 0.012, -0.454], [-6.291, 3.217, -0.454], [-4.718, 2.55, 0.454], [-4.718, 0.584, 0.454], [-1.573, 2.55, 0.454], [-1.573, 0.584, 0.454], [-7.864, 2.55, 0.454], [-7.864, 0.584, 0.454], [-1.573, 0.012, 2.27], [-1.573, 3.217, 2.27], [-7.864, 0.012, 2.27], [-7.864, 3.217, 2.27], [-4.718, 0.012, 2.27], [-4.718, 3.217, 2.27], [-3.145, 2.55, 3.178], [-3.145, 0.584, 3.178], [-9.436, 2.55, 3.178], [-9.436, 0.584, 3.178], [-6.291, 2.55, 3.178], [-6.291, 0.584, 3.178], [-9.436, 0.012, 4.994], [-9.436, 3.217, 4.994], [-6.291, 0.012, 4.994], [-6.291, 3.217, 4.994], [-3.145, 0.012, 4.994], [-3.145, 3.217, 4.994], [-1.57, 2.553, 5.902], [-1.573, 0.587, 5.91], [-7.867, 2.553, 5.899], [-7.865, 0.588, 5.908], [-4.717, 2.55, 5.886], [-4.718, 0.59, 5.892], [-4.716, 5.113, 7.698], [-4.713, 3.222, 7.698], [-7.867, 5.112, 7.724], [-1.568, 5.111, 7.728], [-7.877, 3.217, 7.722], [-1.565, 3.215, 7.729], [-6.277, 0.598, 8.61], [-6.287, 2.554, 8.583], [-3.158, 0.592, 8.621], [-3.149, 2.551, 8.603], [-9.436, 0.58, 8.654], [-0.0, 2.542, 8.646], [-6.285, 3.254, 10.376], [-6.281, 5.132, 10.423], [-3.15, 3.238, 10.413], [-3.153, 5.122, 10.432], [-9.431, 5.094, 10.486], [-0.001, 3.202, 10.493], [-7.825, 0.604, 11.278], [-1.603, 0.571, 11.292], [-4.736, 2.704, 11.341], [-4.719, 0.688, 11.372], [-7.818, 2.582, 11.37], [-1.597, 2.554, 11.401], [-7.307, 4.791, 13.159], [-2.118, 4.711, 13.177], [-4.709, 0.859, 13.386], [-4.753, 3.523, 13.705], [-0.04, 1.074, 13.713], [-7.027, 2.238, 13.74], [-2.477, 2.124, 13.755], [-9.398, 3.533, 13.82], [-3.799, 4.813, 15.791], [-6.188, 0.882, 15.805], [-1.507, 3.526, 15.878], [-8.553, 4.782, 15.872], [-8.557, 2.206, 15.922], [-3.896, 2.271, 15.926], [-1.519, 0.957, 15.886], [-6.232, 3.494, 15.915], [-9.408, 0.957, 18.128], [-4.678, 3.516, 18.12], [-2.322, 4.782, 18.117], [-7.023, 2.215, 18.104], [-2.319, 2.241, 18.125], [-7.032, 4.785, 18.108], [-4.659, 0.954, 18.068], [-9.378, 3.518, 18.125], [-3.868, 4.767, 20.341], [-8.597, 2.216, 20.33], [-6.216, 0.926, 20.315], [-1.525, 3.515, 20.323], [-3.862, 2.237, 20.37], [-8.562, 4.8, 20.372], [-1.505, 0.974, 20.434], [-6.233, 3.509, 20.354]]}, "structure_relaxed_in_r2scan": {"lattice_angstrom": [[0.0, 5.098, 0.0], [-9.436, 0.0, 0.0], [4.619, 0.356, 36.985]], "species": ["W", "Rh", "W", "Rh", "Rh", "Rh", "Rh", "Rh", "Rh", "Rh", "Rh", "Rh", "Rh", "W", "Rh", "Ga", "N", "N", "Ga", "Ga", "N", "Al", "N", "Al", "N", "Al", "N", "N", "Ga", "N", "Ga", "N", "Ga", "Al", "N", "Al", "N", "Al", "N", "Ga", "N", "Ga", "N", "Ga", "N", "Al", "N", "Al", "N", "Al", "N", "Ga", "N", "Ga", "N", "Ga", "N", "Al", "N", "Al", "N", "Al", "N", "Ga", "N", "Ga", "N", "Ga", "N", "Al", "N", "Al", "N", "Al", "N", "Ga", "N", "Ga", "N", "Ga", "N", "Al", "N", "Al", "N", "Al", "N", "Ga", "N", "Ga", "N", "Ga", "N", "Al", "N", "Al", "Al", "N", "N", "N", "Ga", "N", "Ga", "N", "Ga", "N", "Al", "N", "Al", "Al", "N", "N", "N", "Ga", "N", "Ga", "Ga", "Rh", "Rh", "W", "Rh", "Rh", "Rh", "Rh", "W", "Rh", "Rh", "Rh", "Rh", "Rh", "Rh", "W", "W", "Rh", "Rh", "Rh", "Rh", "Rh", "Rh", "W", "W", "Rh", "Rh", "Rh", "Rh", "Rh", "Rh", "W", "W"], "cartesian_positions_angstrom": [[-4.589, 3.186, -14.536], [-2.168, 1.829, -14.543], [-9.331, 0.603, -14.413], [-6.959, 4.461, -14.395], [-9.284, 3.186, -14.385], [-6.942, 1.908, -14.363], [-4.596, 0.619, -14.195], [-2.309, 4.354, -14.222], [-3.44, 2.4, -12.388], [-6.006, 3.265, -12.274], [-8.54, 4.508, -12.114], [-1.425, 0.817, -12.235], [-8.603, 1.926, -12.222], [-6.286, 0.69, -11.728], [-3.759, 4.887, -11.69], [-1.449, 3.092, -10.832], [-1.948, 5.0, -10.578], [-7.789, 0.643, -10.458], [-7.557, 2.948, -10.363], [-4.635, 2.619, -10.33], [-4.977, 0.643, -10.248], [-1.634, 5.039, -8.702], [-1.544, 3.137, -8.722], [-7.877, 0.082, -8.606], [-7.818, 3.279, -8.556], [-4.747, 5.102, -8.528], [-4.696, 3.224, -8.538], [-0.045, 0.576, -7.775], [-0.021, 2.536, -7.769], [-3.145, 0.566, -7.714], [-3.076, 2.518, -7.735], [-6.322, 0.612, -7.662], [-6.265, 2.552, -7.651], [-6.299, 0.013, -5.866], [-6.288, 3.226, -5.869], [-3.139, -0.0, -5.896], [-3.136, 3.202, -5.915], [-9.446, 0.005, -5.925], [-9.434, 3.202, -5.935], [-7.864, 2.55, -4.994], [-7.864, 0.584, -4.994], [-4.718, 2.55, -4.994], [-4.718, 0.584, -4.994], [-1.573, 2.55, -4.994], [-1.573, 0.584, -4.994], [-4.718, 0.012, -3.178], [-4.718, 3.217, -3.178], [-1.573, 0.012, -3.178], [-1.573, 3.217, -3.178], [-7.864, 0.012, -3.178], [-7.864, 3.217, -3.178], [-6.291, 2.55, -2.27], [-6.291, 0.584, -2.27], [-3.145, 2.55, -2.27], [-3.145, 0.584, -2.27], [-9.436, 2.55, -2.27], [-9.436, 0.584, -2.27], [-3.145, 0.012, -0.454], [-3.145, 3.217, -0.454], [-9.436, 0.012, -0.454], [-9.436, 3.217, -0.454], [-6.291, 0.012, -0.454], [-6.291, 3.217, -0.454], [-4.718, 2.55, 0.454], [-4.718, 0.584, 0.454], [-1.573, 2.55, 0.454], [-1.573, 0.584, 0.454], [-7.864, 2.55, 0.454], [-7.864, 0.584, 0.454], [-1.573, 0.012, 2.27], [-1.573, 3.217, 2.27], [-7.864, 0.012, 2.27], [-7.864, 3.217, 2.27], [-4.718, 0.012, 2.27], [-4.718, 3.217, 2.27], [-3.145, 2.55, 3.178], [-3.145, 0.584, 3.178], [-9.436, 2.55, 3.178], [-9.436, 0.584, 3.178], [-6.291, 2.55, 3.178], [-6.291, 0.584, 3.178], [-9.436, 0.012, 4.994], [-9.436, 3.217, 4.994], [-6.291, 0.012, 4.994], [-6.291, 3.217, 4.994], [-3.145, 0.012, 4.994], [-3.145, 3.217, 4.994], [-1.57, 2.551, 5.908], [-1.572, 0.587, 5.906], [-7.868, 2.551, 5.904], [-7.865, 0.588, 5.903], [-4.717, 2.55, 5.888], [-4.718, 0.592, 5.885], [-4.718, 5.114, 7.693], [-4.717, 3.224, 7.69], [-7.872, 5.111, 7.723], [-1.57, 5.108, 7.728], [-7.882, 3.216, 7.72], [-1.565, 3.212, 7.729], [-6.28, 0.604, 8.596], [-6.289, 2.56, 8.588], [-3.16, 0.596, 8.607], [-3.155, 2.553, 8.607], [-9.438, 0.578, 8.648], [-0.003, 2.538, 8.661], [-6.3, 3.263, 10.371], [-6.295, 5.141, 10.406], [-3.157, 3.242, 10.401], [-3.148, 5.123, 10.418], [-9.436, 5.091, 10.49], [-0.008, 3.193, 10.503], [-7.829, 0.602, 11.27], [-1.606, 0.57, 11.28], [-4.748, 2.745, 11.358], [-4.724, 0.707, 11.342], [-7.822, 2.572, 11.396], [-1.618, 2.546, 11.43], [-7.34, 4.786, 13.19], [-2.062, 4.672, 13.163], [-4.698, 0.853, 13.317], [-4.698, 3.506, 13.724], [-0.03, 1.072, 13.762], [-6.977, 2.217, 13.758], [-2.488, 2.079, 13.791], [-9.39, 3.53, 13.816], [-3.783, 4.834, 15.826], [-6.174, 0.89, 15.87], [-1.488, 3.524, 15.884], [-8.543, 4.782, 15.889], [-8.539, 2.211, 15.936], [-3.88, 2.279, 15.984], [-1.509, 0.953, 15.899], [-6.204, 3.504, 15.863], [-9.404, 0.966, 18.143], [-4.678, 3.528, 18.149], [-2.322, 4.792, 18.146], [-7.034, 2.233, 18.114], [-2.322, 2.248, 18.149], [-7.039, 4.788, 18.11], [-4.655, 0.958, 18.076], [-9.379, 3.517, 18.127], [-3.853, 4.777, 20.366], [-8.588, 2.212, 20.353], [-6.21, 0.944, 20.284], [-1.513, 3.515, 20.321], [-3.854, 2.239, 20.382], [-8.538, 4.788, 20.362], [-1.492, 0.968, 20.466], [-6.205, 3.52, 20.401]]}}, {"contact_face": "(10-10)", "contact_strains_percent": [-3.4, -6.8], "area_angstrom2": 64.1, "formula": "Al36Ga40N76Rh55W18", "electron_barrier_eV": 2.19, "hole_barrier_eV": 2.0, "interface_energy_J_per_m2": 1.89, "rough_electron_barrier_at_the_opposite_face_eV": 1.72, "k_mesh": [6, 2, 1], "largest_force_eV_per_angstrom": 0.098, "relaxation_settled": true, "thickest_mixed_layer_angstrom": 0.0, "contact_atoms": 73, "contact_atoms_over_3.6_angstrom_from_the_semiconductors": 50, "structure_from_the_learned_potential": {"lattice_angstrom": [[0.0, 5.098, 0.0], [-12.582, 0.0, 0.0], [0.368, -0.001, 41.873]], "species": ["Rh", "Rh", "Rh", "Rh", "Rh", "Rh", "Rh", "Rh", "Rh", "Rh", "Rh", "Rh", "Rh", "Rh", "Rh", "W", "W", "W", "Rh", "Ga", "Ga", "N", "N", "N", "Ga", "Ga", "N", "N", "N", "Al", "Al", "Al", "N", "Al", "N", "Ga", "N", "N", "Ga", "Ga", "N", "N", "Ga", "N", "Al", "Al", "N", "N", "Al", "Al", "N", "N", "N", "N", "N", "Ga", "Ga", "Ga", "Ga", "Al", "N", "Al", "N", "Al", "N", "Al", "N", "Ga", "N", "Ga", "N", "Ga", "N", "Ga", "N", "Al", "N", "Al", "N", "Al", "N", "Al", "N", "Ga", "N", "Ga", "N", "Ga", "N", "Ga", "N", "Al", "N", "Al", "N", "Al", "N", "Al", "N", "Ga", "N", "Ga", "N", "Ga", "N", "Ga", "N", "Al", "N", "Al", "N", "Al", "N", "Al", "N", "Ga", "N", "Ga", "N", "Ga", "N", "Ga", "N", "Al", "N", "Al", "N", "Al", "N", "Al", "N", "Ga", "N", "Ga", "N", "Ga", "N", "Ga", "N", "Al", "Al", "N", "N", "Al", "Al", "N", "N", "N", "Ga", "Ga", "Ga", "Ga", "N", "N", "N", "Al", "N", "N", "N", "N", "Al", "Al", "Al", "N", "N", "N", "N", "Ga", "Ga", "Ga", "Ga", "W", "W", "W", "Rh", "Rh", "Rh", "Rh", "Rh", "Rh", "Rh", "Rh", "Rh", "Rh", "Rh", "Rh", "Rh", "Rh", "Rh", "W", "W", "W", "Rh", "Rh", "Rh", "Rh", "Rh", "Rh", "W", "W", "W", "Rh", "Rh", "Rh", "Rh", "Rh", "Rh", "Rh", "Rh", "Rh", "Rh", "Rh", "Rh", "W", "W", "W", "Rh", "Rh", "Rh", "Rh", "Rh", "Rh", "W", "W", "W"], "cartesian_positions_angstrom": [[-0.385, 4.395, -17.708], [-8.735, 4.403, -17.743], [-4.555, 4.413, -17.704], [-4.553, 1.891, -17.68], [-8.764, 1.886, -17.666], [-0.353, 1.877, -17.588], [-10.824, 4.297, -16.304], [-6.648, 4.425, -16.167], [-6.65, 1.869, -16.137], [-2.507, 4.443, -16.037], [-2.516, 1.888, -15.972], [-10.802, 1.741, -15.936], [-0.378, 3.187, -15.239], [-4.637, 3.176, -15.174], [-8.615, 3.187, -15.068], [-0.379, 0.582, -15.012], [-4.559, 0.582, -14.529], [-7.928, 0.57, -14.335], [-10.845, 4.566, -13.814], [-6.428, 2.91, -13.488], [-3.011, 2.698, -13.414], [-6.406, 0.609, -13.217], [-12.548, 0.646, -13.092], [-3.521, 0.666, -13.057], [-12.404, 2.633, -13.039], [-9.571, 2.572, -13.006], [-9.348, 0.623, -12.951], [-6.314, 3.228, -11.532], [-3.097, 3.214, -11.518], [-6.303, 5.122, -11.375], [-3.164, 5.1, -11.345], [-12.578, 5.101, -11.308], [-12.577, 3.21, -11.255], [-9.432, 5.078, -11.203], [-9.431, 3.194, -11.215], [-4.721, 2.548, -10.593], [-4.739, 0.582, -10.471], [-1.597, 0.574, -10.46], [-1.607, 2.53, -10.454], [-7.806, 2.532, -10.441], [-7.827, 0.576, -10.403], [-11.025, 0.576, -10.376], [-11.011, 2.524, -10.327], [-4.717, 3.202, -8.739], [-4.725, 5.103, -8.644], [-1.586, 5.099, -8.619], [-1.592, 3.205, -8.65], [-7.837, 3.206, -8.634], [-7.84, 5.099, -8.589], [-11.018, 5.098, -8.561], [-11.013, 3.21, -8.558], [-3.159, 0.579, -7.735], [-0.023, 0.58, -7.708], [-9.424, 0.579, -7.707], [-6.271, 0.581, -7.712], [-3.169, 2.545, -7.743], [-6.262, 2.544, -7.732], [-9.412, 2.542, -7.697], [-0.026, 2.543, -7.696], [-6.285, 0.008, -5.892], [-6.284, 3.21, -5.92], [-3.148, 0.01, -5.903], [-3.151, 3.209, -5.928], [-12.587, 0.008, -5.885], [-12.588, 3.214, -5.898], [-9.432, 0.008, -5.884], [-9.431, 3.214, -5.898], [-7.864, 2.55, -4.994], [-7.864, 0.584, -4.994], [-4.718, 2.55, -4.994], [-4.718, 0.584, -4.994], [-1.573, 2.55, -4.994], [-1.573, 0.584, -4.994], [-11.009, 2.55, -4.994], [-11.009, 0.584, -4.994], [-4.718, 0.012, -3.178], [-4.718, 3.217, -3.178], [-1.573, 0.012, -3.178], [-1.573, 3.217, -3.178], [-11.009, 0.012, -3.178], [-11.009, 3.217, -3.178], [-7.864, 0.012, -3.178], [-7.864, 3.217, -3.178], [-6.291, 2.55, -2.27], [-6.291, 0.584, -2.27], [-3.145, 2.55, -2.27], [-3.145, 0.584, -2.27], [-12.582, 2.55, -2.27], [-12.582, 0.584, -2.27], [-9.436, 2.55, -2.27], [-9.436, 0.584, -2.27], [-3.145, 0.012, -0.454], [-3.145, 3.217, -0.454], [-12.582, 0.012, -0.454], [-12.582, 3.217, -0.454], [-9.436, 0.012, -0.454], [-9.436, 3.217, -0.454], [-6.291, 0.012, -0.454], [-6.291, 3.217, -0.454], [-4.718, 2.55, 0.454], [-4.718, 0.584, 0.454], [-1.573, 2.55, 0.454], [-1.573, 0.584, 0.454], [-11.009, 2.55, 0.454], [-11.009, 0.584, 0.454], [-7.864, 2.55, 0.454], [-7.864, 0.584, 0.454], [-1.573, 0.012, 2.27], [-1.573, 3.217, 2.27], [-11.009, 0.012, 2.27], [-11.009, 3.217, 2.27], [-7.864, 0.012, 2.27], [-7.864, 3.217, 2.27], [-4.718, 0.012, 2.27], [-4.718, 3.217, 2.27], [-3.145, 2.55, 3.178], [-3.145, 0.584, 3.178], [-12.582, 2.55, 3.178], [-12.582, 0.584, 3.178], [-9.436, 2.55, 3.178], [-9.436, 0.584, 3.178], [-6.291, 2.55, 3.178], [-6.291, 0.584, 3.178], [-12.582, 0.012, 4.994], [-12.582, 3.217, 4.994], [-9.436, 0.012, 4.994], [-9.436, 3.217, 4.994], [-6.291, 0.012, 4.994], [-6.291, 3.217, 4.994], [-3.145, 0.012, 4.994], [-3.145, 3.217, 4.994], [-1.575, 2.557, 5.91], [-1.573, 0.586, 5.934], [-11.006, 2.557, 5.91], [-11.009, 0.586, 5.934], [-7.867, 2.548, 5.877], [-7.872, 0.59, 5.881], [-4.714, 2.548, 5.877], [-4.711, 0.59, 5.882], [-7.877, 5.102, 7.669], [-4.703, 5.102, 7.67], [-4.707, 3.216, 7.69], [-7.874, 3.216, 7.689], [-10.998, 5.115, 7.754], [-1.581, 5.115, 7.755], [-1.582, 3.216, 7.754], [-11.0, 3.216, 7.754], [-6.291, 0.588, 8.5], [-6.291, 2.534, 8.552], [0.0, 2.559, 8.633], [-9.405, 2.551, 8.639], [-3.175, 2.551, 8.639], [-9.407, 0.584, 8.668], [-3.174, 0.584, 8.669], [0.0, 0.593, 8.693], [-6.293, 5.083, 10.248], [-6.291, 3.226, 10.327], [-12.582, 3.242, 10.467], [-9.358, 3.229, 10.468], [-3.223, 3.229, 10.469], [-9.295, 5.116, 10.488], [-3.283, 5.117, 10.489], [-12.579, 5.133, 10.503], [-7.682, 0.619, 11.327], [-4.901, 0.617, 11.328], [-10.931, 0.613, 11.355], [-1.648, 0.612, 11.356], [-1.603, 2.677, 11.376], [-10.977, 2.677, 11.374], [-4.799, 2.61, 11.442], [-7.782, 2.607, 11.443], [-6.278, 0.559, 13.018], [-10.586, 0.572, 13.313], [-1.988, 0.572, 13.315], [-6.285, 3.141, 13.459], [-10.468, 3.16, 13.634], [-2.103, 3.161, 13.636], [-8.383, 1.858, 14.273], [-4.187, 1.859, 14.275], [-4.194, 4.431, 14.31], [-8.377, 4.431, 14.308], [-12.577, 1.869, 14.37], [-12.578, 4.416, 14.387], [-6.286, 1.882, 15.898], [-6.286, 4.413, 15.919], [-10.47, 1.884, 15.985], [-2.104, 1.885, 15.989], [-10.474, 4.416, 16.006], [-2.101, 4.417, 16.011], [-8.369, 0.6, 16.697], [-12.578, 0.606, 16.754], [-4.204, 0.601, 16.702], [-8.372, 3.148, 16.858], [-12.578, 3.15, 16.9], [-4.2, 3.148, 16.864], [-6.285, 0.606, 18.339], [-10.479, 0.606, 18.386], [-2.097, 0.608, 18.394], [-6.285, 3.154, 18.408], [-10.475, 3.154, 18.448], [-2.099, 3.156, 18.457], [-8.377, 4.44, 19.267], [-12.579, 4.441, 19.296], [-4.194, 4.441, 19.273], [-8.376, 1.865, 19.264], [-12.58, 1.866, 19.291], [-4.195, 1.866, 19.271], [-6.283, 4.443, 20.84], [-10.48, 4.444, 20.859], [-2.094, 4.446, 20.874], [-6.283, 1.869, 20.838], [-10.48, 1.868, 20.846], [-2.096, 1.87, 20.866], [-8.384, 3.152, 21.707], [-12.583, 3.156, 21.705], [-4.184, 3.156, 21.721], [-8.382, 0.61, 21.75], [-12.58, 0.617, 21.792], [-4.186, 0.609, 21.767], [-6.283, 3.147, 23.216], [-10.496, 3.146, 23.231], [-2.08, 3.14, 23.277], [-6.286, 0.612, 23.401], [-10.478, 0.613, 23.429], [-2.09, 0.608, 23.477]]}, "structure_relaxed_in_r2scan": {"lattice_angstrom": [[0.0, 5.098, 0.0], [-12.582, 0.0, 0.0], [0.395, -0.011, 41.959]], "species": ["Rh", "Rh", "Rh", "Rh", "Rh", "Rh", "Rh", "Rh", "Rh", "Rh", "Rh", "Rh", "Rh", "Rh", "Rh", "W", "W", "W", "Rh", "Ga", "Ga", "N", "N", "N", "Ga", "Ga", "N", "N", "N", "Al", "Al", "Al", "N", "Al", "N", "Ga", "N", "N", "Ga", "Ga", "N", "N", "Ga", "N", "Al", "Al", "N", "N", "Al", "Al", "N", "N", "N", "N", "N", "Ga", "Ga", "Ga", "Ga", "Al", "N", "Al", "N", "Al", "N", "Al", "N", "Ga", "N", "Ga", "N", "Ga", "N", "Ga", "N", "Al", "N", "Al", "N", "Al", "N", "Al", "N", "Ga", "N", "Ga", "N", "Ga", "N", "Ga", "N", "Al", "N", "Al", "N", "Al", "N", "Al", "N", "Ga", "N", "Ga", "N", "Ga", "N", "Ga", "N", "Al", "N", "Al", "N", "Al", "N", "Al", "N", "Ga", "N", "Ga", "N", "Ga", "N", "Ga", "N", "Al", "N", "Al", "N", "Al", "N", "Al", "N", "Ga", "N", "Ga", "N", "Ga", "N", "Ga", "N", "Al", "Al", "N", "N", "Al", "Al", "N", "N", "N", "Ga", "Ga", "Ga", "Ga", "N", "N", "N", "Al", "N", "N", "N", "N", "Al", "Al", "Al", "N", "N", "N", "N", "Ga", "Ga", "Ga", "Ga", "W", "W", "W", "Rh", "Rh", "Rh", "Rh", "Rh", "Rh", "Rh", "Rh", "Rh", "Rh", "Rh", "Rh", "Rh", "Rh", "Rh", "W", "W", "W", "Rh", "Rh", "Rh", "Rh", "Rh", "Rh", "W", "W", "W", "Rh", "Rh", "Rh", "Rh", "Rh", "Rh", "Rh", "Rh", "Rh", "Rh", "Rh", "Rh", "W", "W", "W", "Rh", "Rh", "Rh", "Rh", "Rh", "Rh", "W", "W", "W"], "cartesian_positions_angstrom": [[-0.419, 4.406, -17.724], [-8.758, 4.415, -17.72], [-4.585, 4.419, -17.72], [-4.594, 1.9, -17.7], [-8.79, 1.907, -17.686], [-0.384, 1.882, -17.634], [-10.88, 4.317, -16.289], [-6.659, 4.466, -16.151], [-6.692, 1.886, -16.13], [-2.526, 4.441, -16.076], [-2.54, 1.878, -16.054], [-10.849, 1.802, -16.024], [-0.453, 3.169, -15.222], [-4.647, 3.174, -15.216], [-8.631, 3.221, -15.061], [-0.276, 0.575, -15.012], [-4.337, 0.591, -14.614], [-7.876, 0.589, -14.268], [-10.868, 4.481, -13.796], [-6.404, 2.916, -13.485], [-2.935, 2.802, -13.476], [-6.466, 0.652, -13.114], [-12.567, 0.633, -13.085], [-3.463, 0.684, -13.063], [-12.412, 2.615, -13.037], [-9.6, 2.526, -13.024], [-9.409, 0.602, -12.973], [-6.301, 3.237, -11.504], [-3.092, 3.235, -11.52], [-6.303, 5.122, -11.338], [-3.163, 5.119, -11.353], [-12.581, 5.103, -11.312], [-12.579, 3.215, -11.24], [-9.434, 5.073, -11.225], [-9.427, 3.191, -11.22], [-4.705, 2.56, -10.608], [-4.73, 0.6, -10.452], [-1.597, 0.589, -10.444], [-1.611, 2.544, -10.461], [-7.805, 2.536, -10.452], [-7.839, 0.582, -10.387], [-11.023, 0.578, -10.371], [-11.006, 2.528, -10.341], [-4.712, 3.21, -8.731], [-4.721, 5.111, -8.645], [-1.587, 5.106, -8.625], [-1.591, 3.211, -8.639], [-7.837, 3.207, -8.626], [-7.846, 5.101, -8.592], [-11.017, 5.1, -8.572], [-11.01, 3.211, -8.554], [-3.157, 0.586, -7.723], [-0.021, 0.583, -7.703], [-9.427, 0.58, -7.698], [-6.272, 0.585, -7.707], [-3.168, 2.55, -7.745], [-6.259, 2.547, -7.741], [-9.411, 2.542, -7.705], [-0.025, 2.544, -7.704], [-6.286, 0.009, -5.898], [-6.284, 3.21, -5.916], [-3.148, 0.01, -5.906], [-3.151, 3.21, -5.92], [-12.587, 0.008, -5.892], [-12.587, 3.213, -5.894], [-9.434, 0.007, -5.889], [-9.431, 3.212, -5.894], [-7.864, 2.55, -4.994], [-7.864, 0.584, -4.994], [-4.718, 2.55, -4.994], [-4.718, 0.584, -4.994], [-1.573, 2.55, -4.994], [-1.573, 0.584, -4.994], [-11.009, 2.55, -4.994], [-11.009, 0.584, -4.994], [-4.718, 0.012, -3.178], [-4.718, 3.217, -3.178], [-1.573, 0.012, -3.178], [-1.573, 3.217, -3.178], [-11.009, 0.012, -3.178], [-11.009, 3.217, -3.178], [-7.864, 0.012, -3.178], [-7.864, 3.217, -3.178], [-6.291, 2.55, -2.27], [-6.291, 0.584, -2.27], [-3.145, 2.55, -2.27], [-3.145, 0.584, -2.27], [-12.582, 2.55, -2.27], [-12.582, 0.584, -2.27], [-9.436, 2.55, -2.27], [-9.436, 0.584, -2.27], [-3.145, 0.012, -0.454], [-3.145, 3.217, -0.454], [-12.582, 0.012, -0.454], [-12.582, 3.217, -0.454], [-9.436, 0.012, -0.454], [-9.436, 3.217, -0.454], [-6.291, 0.012, -0.454], [-6.291, 3.217, -0.454], [-4.718, 2.55, 0.454], [-4.718, 0.584, 0.454], [-1.573, 2.55, 0.454], [-1.573, 0.584, 0.454], [-11.009, 2.55, 0.454], [-11.009, 0.584, 0.454], [-7.864, 2.55, 0.454], [-7.864, 0.584, 0.454], [-1.573, 0.012, 2.27], [-1.573, 3.217, 2.27], [-11.009, 0.012, 2.27], [-11.009, 3.217, 2.27], [-7.864, 0.012, 2.27], [-7.864, 3.217, 2.27], [-4.718, 0.012, 2.27], [-4.718, 3.217, 2.27], [-3.145, 2.55, 3.178], [-3.145, 0.584, 3.178], [-12.582, 2.55, 3.178], [-12.582, 0.584, 3.178], [-9.436, 2.55, 3.178], [-9.436, 0.584, 3.178], [-6.291, 2.55, 3.178], [-6.291, 0.584, 3.178], [-12.582, 0.012, 4.994], [-12.582, 3.217, 4.994], [-9.436, 0.012, 4.994], [-9.436, 3.217, 4.994], [-6.291, 0.012, 4.994], [-6.291, 3.217, 4.994], [-3.145, 0.012, 4.994], [-3.145, 3.217, 4.994], [-1.575, 2.556, 5.92], [-1.572, 0.587, 5.924], [-11.006, 2.556, 5.92], [-11.01, 0.587, 5.924], [-7.867, 2.546, 5.883], [-7.872, 0.591, 5.87], [-4.714, 2.546, 5.883], [-4.71, 0.591, 5.87], [-7.877, 5.104, 7.672], [-4.703, 5.105, 7.672], [-4.703, 3.218, 7.675], [-7.877, 3.218, 7.675], [-11.001, 5.116, 7.76], [-1.579, 5.116, 7.76], [-1.578, 3.216, 7.747], [-11.002, 3.216, 7.747], [-6.29, 0.594, 8.483], [-6.29, 2.539, 8.552], [0.001, 2.562, 8.65], [-9.403, 2.555, 8.646], [-3.177, 2.555, 8.646], [-9.412, 0.59, 8.654], [-3.169, 0.59, 8.654], [0.001, 0.597, 8.69], [-6.289, 5.094, 10.253], [-6.29, 3.239, 10.301], [-12.58, 3.239, 10.47], [-9.354, 3.233, 10.455], [-3.224, 3.233, 10.455], [-9.287, 5.118, 10.489], [-3.293, 5.118, 10.489], [-12.581, 5.128, 10.515], [-7.685, 0.63, 11.294], [-4.894, 0.63, 11.294], [-10.925, 0.614, 11.367], [-1.655, 0.614, 11.368], [-1.614, 2.677, 11.385], [-10.965, 2.678, 11.384], [-4.813, 2.597, 11.436], [-7.765, 2.598, 11.437], [-6.293, 0.567, 13.084], [-10.611, 0.581, 13.321], [-1.969, 0.581, 13.321], [-6.288, 3.156, 13.45], [-10.495, 3.168, 13.652], [-2.084, 3.168, 13.653], [-8.406, 1.866, 14.266], [-4.17, 1.867, 14.27], [-4.188, 4.43, 14.313], [-8.39, 4.429, 14.312], [-12.58, 1.875, 14.405], [-12.58, 4.427, 14.416], [-6.289, 1.875, 15.862], [-6.29, 4.405, 15.904], [-10.466, 1.884, 16.004], [-2.111, 1.886, 16.007], [-10.468, 4.417, 16.023], [-2.11, 4.419, 16.024], [-8.365, 0.596, 16.658], [-12.58, 0.603, 16.749], [-4.212, 0.598, 16.657], [-8.356, 3.142, 16.934], [-12.58, 3.149, 16.964], [-4.223, 3.145, 16.935], [-6.286, 0.611, 18.319], [-10.479, 0.612, 18.403], [-2.098, 0.609, 18.407], [-6.289, 3.157, 18.466], [-10.472, 3.158, 18.488], [-2.103, 3.156, 18.488], [-8.382, 4.448, 19.318], [-12.581, 4.446, 19.35], [-4.194, 4.445, 19.32], [-8.381, 1.871, 19.322], [-12.58, 1.868, 19.345], [-4.194, 1.869, 19.323], [-6.289, 4.447, 20.87], [-10.48, 4.449, 20.899], [-2.1, 4.446, 20.907], [-6.287, 1.87, 20.87], [-10.48, 1.873, 20.898], [-2.099, 1.868, 20.903], [-8.385, 3.157, 21.776], [-12.588, 3.158, 21.754], [-4.19, 3.158, 21.766], [-8.376, 0.613, 21.812], [-12.576, 0.616, 21.851], [-4.201, 0.611, 21.832], [-6.285, 3.15, 23.239], [-10.496, 3.156, 23.278], [-2.084, 3.133, 23.304], [-6.293, 0.61, 23.486], [-10.465, 0.609, 23.525], [-2.102, 0.599, 23.544]]}}, {"contact_face": "(10-11)", "contact_strains_percent": [-2.1, -6.8], "area_angstrom2": 64.1, "formula": "Al36Ga40N76Rh48W16", "electron_barrier_eV": 2.23, "hole_barrier_eV": 1.96, "interface_energy_J_per_m2": 2.44, "rough_electron_barrier_at_the_opposite_face_eV": 1.53, "k_mesh": [6, 2, 1], "largest_force_eV_per_angstrom": 0.098, "relaxation_settled": true, "thickest_mixed_layer_angstrom": 0.0, "contact_atoms": 64, "contact_atoms_over_3.6_angstrom_from_the_semiconductors": 44, "structure_from_the_learned_potential": {"lattice_angstrom": [[0.0, 5.098, 0.0], [-12.582, 0.0, 0.0], [5.384, 1.485, 40.184]], "species": ["Rh", "Rh", "Rh", "Rh", "Rh", "Rh", "Rh", "Rh", "W", "Rh", "W", "Rh", "Rh", "W", "W", "Rh", "Ga", "Ga", "N", "N", "N", "Ga", "Ga", "N", "N", "Al", "N", "Al", "Al", "N", "Al", "N", "N", "Ga", "N", "N", "N", "Ga", "Ga", "Ga", "Al", "N", "Al", "Al", "N", "N", "Al", "N", "N", "N", "N", "N", "Ga", "Ga", "Ga", "Ga", "Al", "N", "Al", "N", "Al", "N", "Al", "N", "Ga", "N", "Ga", "N", "Ga", "N", "Ga", "N", "Al", "N", "Al", "N", "Al", "N", "Al", "N", "Ga", "N", "Ga", "N", "Ga", "N", "Ga", "N", "Al", "N", "Al", "N", "Al", "N", "Al", "N", "Ga", "N", "Ga", "N", "Ga", "N", "Ga", "N", "Al", "N", "Al", "N", "Al", "N", "Al", "N", "Ga", "N", "Ga", "N", "Ga", "N", "Ga", "N", "Al", "N", "Al", "N", "Al", "N", "Al", "N", "Ga", "N", "Ga", "N", "Ga", "N", "Ga", "N", "Al", "Al", "N", "N", "Al", "Al", "N", "N", "Ga", "Ga", "N", "N", "Ga", "N", "Ga", "N", "N", "N", "N", "Al", "Al", "N", "Al", "Al", "Ga", "Ga", "N", "N", "N", "N", "Ga", "Ga", "Rh", "Rh", "Rh", "Rh", "Rh", "Rh", "Rh", "Rh", "W", "W", "Rh", "Rh", "W", "W", "Rh", "Rh", "Rh", "Rh", "Rh", "Rh", "Rh", "Rh", "Rh", "Rh", "Rh", "Rh", "W", "W", "W", "W", "Rh", "Rh", "Rh", "Rh", "Rh", "Rh", "Rh", "Rh", "Rh", "Rh", "Rh", "Rh", "W", "W", "W", "W", "Rh", "Rh"], "cartesian_positions_angstrom": [[-3.502, 4.515, -16.967], [-3.555, 1.896, -16.946], [-9.891, 4.446, -16.937], [-9.824, 1.872, -16.855], [-6.211, 4.54, -16.449], [-12.534, 4.429, -16.378], [-12.463, 1.854, -16.337], [-6.235, 1.921, -16.308], [-8.134, 3.3, -15.334], [-1.896, 3.12, -15.13], [-4.513, 3.271, -15.07], [-10.792, 3.198, -14.856], [-7.937, 0.531, -14.479], [-10.877, 0.552, -14.447], [-1.478, 0.533, -14.402], [-4.777, 0.554, -14.373], [-0.065, 2.867, -13.356], [-6.384, 2.608, -13.226], [-12.557, 0.568, -13.203], [-6.39, 0.642, -13.122], [-2.932, 0.548, -13.114], [-9.274, 2.627, -13.075], [-3.178, 2.538, -13.074], [-9.568, 0.626, -13.043], [-0.016, 3.218, -11.434], [-6.31, 5.088, -11.364], [-6.306, 3.206, -11.366], [-12.576, 5.111, -11.335], [-3.133, 5.075, -11.32], [-3.14, 3.191, -11.305], [-9.432, 5.1, -11.277], [-9.417, 3.221, -11.288], [-4.72, 0.564, -10.471], [-11.03, 2.543, -10.467], [-1.557, 0.572, -10.442], [-11.025, 0.582, -10.437], [-7.86, 0.578, -10.423], [-4.746, 2.524, -10.44], [-1.549, 2.53, -10.439], [-7.839, 2.532, -10.4], [-4.72, 5.095, -8.628], [-11.021, 3.208, -8.654], [-1.567, 5.098, -8.611], [-11.016, 5.103, -8.608], [-1.564, 3.204, -8.64], [-4.723, 3.2, -8.639], [-7.859, 5.099, -8.601], [-7.859, 3.207, -8.608], [-3.147, 0.576, -7.731], [-9.441, 0.579, -7.72], [-6.284, 0.579, -7.719], [-0.002, 0.58, -7.713], [-3.145, 2.542, -7.722], [-9.445, 2.545, -7.718], [-12.58, 2.544, -7.709], [-6.286, 2.542, -7.7], [-6.288, 0.008, -5.893], [-6.29, 3.213, -5.902], [-3.146, 0.008, -5.899], [-3.145, 3.21, -5.915], [-12.581, 0.008, -5.89], [-12.581, 3.212, -5.907], [-9.437, 0.008, -5.894], [-9.439, 3.211, -5.911], [-7.864, 2.55, -4.994], [-7.864, 0.584, -4.994], [-4.718, 2.55, -4.994], [-4.718, 0.584, -4.994], [-1.573, 2.55, -4.994], [-1.573, 0.584, -4.994], [-11.009, 2.55, -4.994], [-11.009, 0.584, -4.994], [-4.718, 0.012, -3.178], [-4.718, 3.217, -3.178], [-1.573, 0.012, -3.178], [-1.573, 3.217, -3.178], [-11.009, 0.012, -3.178], [-11.009, 3.217, -3.178], [-7.864, 0.012, -3.178], [-7.864, 3.217, -3.178], [-6.291, 2.55, -2.27], [-6.291, 0.584, -2.27], [-3.145, 2.55, -2.27], [-3.145, 0.584, -2.27], [-12.582, 2.55, -2.27], [-12.582, 0.584, -2.27], [-9.436, 2.55, -2.27], [-9.436, 0.584, -2.27], [-3.145, 0.012, -0.454], [-3.145, 3.217, -0.454], [-12.582, 0.012, -0.454], [-12.582, 3.217, -0.454], [-9.436, 0.012, -0.454], [-9.436, 3.217, -0.454], [-6.291, 0.012, -0.454], [-6.291, 3.217, -0.454], [-4.718, 2.55, 0.454], [-4.718, 0.584, 0.454], [-1.573, 2.55, 0.454], [-1.573, 0.584, 0.454], [-11.009, 2.55, 0.454], [-11.009, 0.584, 0.454], [-7.864, 2.55, 0.454], [-7.864, 0.584, 0.454], [-1.573, 0.012, 2.27], [-1.573, 3.217, 2.27], [-11.009, 0.012, 2.27], [-11.009, 3.217, 2.27], [-7.864, 0.012, 2.27], [-7.864, 3.217, 2.27], [-4.718, 0.012, 2.27], [-4.718, 3.217, 2.27], [-3.145, 2.55, 3.178], [-3.145, 0.584, 3.178], [-12.582, 2.55, 3.178], [-12.582, 0.584, 3.178], [-9.436, 2.55, 3.178], [-9.436, 0.584, 3.178], [-6.291, 2.55, 3.178], [-6.291, 0.584, 3.178], [-12.582, 0.012, 4.994], [-12.582, 3.217, 4.994], [-9.436, 0.012, 4.994], [-9.436, 3.217, 4.994], [-6.291, 0.012, 4.994], [-6.291, 3.217, 4.994], [-3.145, 0.012, 4.994], [-3.145, 3.217, 4.994], [-1.57, 2.551, 5.902], [-1.572, 0.586, 5.912], [-11.01, 2.549, 5.888], [-11.012, 0.588, 5.901], [-7.862, 2.552, 5.903], [-7.864, 0.587, 5.91], [-4.719, 2.549, 5.883], [-4.719, 0.589, 5.896], [-4.721, 5.115, 7.706], [-11.014, 5.114, 7.715], [-4.719, 3.224, 7.694], [-11.011, 3.221, 7.702], [-7.864, 5.115, 7.73], [-1.568, 5.111, 7.732], [-7.859, 3.216, 7.73], [-1.563, 3.212, 7.73], [-3.161, 2.544, 8.583], [-9.451, 2.545, 8.597], [-3.158, 0.588, 8.621], [-9.452, 0.588, 8.625], [-6.268, 2.55, 8.605], [-6.28, 0.592, 8.632], [-12.556, 2.544, 8.614], [-12.574, 0.583, 8.652], [-3.165, 3.241, 10.398], [-9.46, 3.242, 10.415], [-6.236, 3.248, 10.434], [-3.178, 5.119, 10.451], [-9.474, 5.124, 10.462], [-12.537, 3.229, 10.456], [-6.264, 5.129, 10.472], [-12.553, 5.115, 10.502], [-1.567, 2.518, 11.144], [-7.836, 2.55, 11.162], [-7.874, 0.636, 11.198], [-1.589, 0.6, 11.237], [-4.717, 0.644, 11.346], [-11.008, 0.64, 11.368], [-4.685, 2.598, 11.412], [-10.978, 2.58, 11.428], [-8.1, 0.766, 13.246], [-1.927, 0.868, 13.276], [-8.29, 3.357, 13.391], [-1.964, 3.436, 13.386], [-4.756, 0.758, 13.489], [-10.961, 0.804, 13.548], [-10.963, 3.412, 13.8], [-4.671, 3.298, 13.847], [-0.318, 2.117, 14.838], [-6.61, 4.632, 14.893], [-6.681, 2.077, 14.985], [-0.376, 4.688, 14.973], [-9.338, 2.118, 15.327], [-3.05, 4.683, 15.366], [-2.921, 2.094, 15.426], [-9.222, 4.711, 15.47], [-4.962, 0.845, 16.547], [-11.263, 3.417, 16.605], [-4.964, 3.367, 16.615], [-11.268, 0.845, 16.542], [-1.254, 0.843, 17.142], [-7.552, 3.371, 17.137], [-1.263, 3.408, 17.124], [-7.533, 0.842, 17.163], [-3.291, 4.672, 18.24], [-9.583, 2.112, 18.224], [-3.263, 2.117, 18.252], [-9.565, 4.669, 18.228], [-5.862, 4.661, 18.772], [-12.156, 2.129, 18.77], [-5.836, 2.106, 18.819], [-12.139, 4.682, 18.813], [-7.872, 0.85, 19.904], [-1.593, 3.408, 19.892], [-7.877, 3.382, 19.886], [-1.591, 0.84, 19.902], [-4.158, 0.829, 20.481], [-10.437, 3.392, 20.445], [-4.157, 3.393, 20.483], [-10.436, 0.858, 20.452], [-6.184, 4.65, 21.573], [-12.482, 2.145, 21.533], [-6.181, 2.114, 21.612], [-12.41, 4.68, 21.65], [-8.743, 4.666, 22.138], [-2.487, 2.122, 22.082], [-8.714, 2.137, 22.072], [-2.462, 4.663, 22.12]]}, "structure_relaxed_in_r2scan": {"lattice_angstrom": [[0.0, 5.098, 0.0], [-12.582, 0.0, 0.0], [5.426, 1.495, 40.182]], "species": ["Rh", "Rh", "Rh", "Rh", "Rh", "Rh", "Rh", "Rh", "W", "Rh", "W", "Rh", "Rh", "W", "W", "Rh", "Ga", "Ga", "N", "N", "N", "Ga", "Ga", "N", "N", "Al", "N", "Al", "Al", "N", "Al", "N", "N", "Ga", "N", "N", "N", "Ga", "Ga", "Ga", "Al", "N", "Al", "Al", "N", "N", "Al", "N", "N", "N", "N", "N", "Ga", "Ga", "Ga", "Ga", "Al", "N", "Al", "N", "Al", "N", "Al", "N", "Ga", "N", "Ga", "N", "Ga", "N", "Ga", "N", "Al", "N", "Al", "N", "Al", "N", "Al", "N", "Ga", "N", "Ga", "N", "Ga", "N", "Ga", "N", "Al", "N", "Al", "N", "Al", "N", "Al", "N", "Ga", "N", "Ga", "N", "Ga", "N", "Ga", "N", "Al", "N", "Al", "N", "Al", "N", "Al", "N", "Ga", "N", "Ga", "N", "Ga", "N", "Ga", "N", "Al", "N", "Al", "N", "Al", "N", "Al", "N", "Ga", "N", "Ga", "N", "Ga", "N", "Ga", "N", "Al", "Al", "N", "N", "Al", "Al", "N", "N", "Ga", "Ga", "N", "N", "Ga", "N", "Ga", "N", "N", "N", "N", "Al", "Al", "N", "Al", "Al", "Ga", "Ga", "N", "N", "N", "N", "Ga", "Ga", "Rh", "Rh", "Rh", "Rh", "Rh", "Rh", "Rh", "Rh", "W", "W", "Rh", "Rh", "W", "W", "Rh", "Rh", "Rh", "Rh", "Rh", "Rh", "Rh", "Rh", "Rh", "Rh", "Rh", "Rh", "W", "W", "W", "W", "Rh", "Rh", "Rh", "Rh", "Rh", "Rh", "Rh", "Rh", "Rh", "Rh", "Rh", "Rh", "W", "W", "W", "W", "Rh", "Rh"], "cartesian_positions_angstrom": [[-3.539, 4.518, -16.921], [-3.591, 1.905, -16.943], [-9.885, 4.42, -16.965], [-9.792, 1.855, -16.811], [-6.206, 4.522, -16.452], [-12.515, 4.446, -16.366], [-12.439, 1.848, -16.319], [-6.235, 1.921, -16.344], [-8.118, 3.294, -15.341], [-1.895, 3.128, -15.147], [-4.557, 3.246, -15.042], [-10.757, 3.223, -14.829], [-7.946, 0.563, -14.476], [-10.846, 0.564, -14.502], [-1.436, 0.527, -14.427], [-4.865, 0.6, -14.364], [-0.052, 2.844, -13.361], [-6.43, 2.646, -13.198], [-12.567, 0.602, -13.195], [-6.425, 0.656, -13.103], [-2.931, 0.558, -13.118], [-9.287, 2.632, -13.058], [-3.156, 2.515, -13.083], [-9.556, 0.649, -13.035], [-0.013, 3.225, -11.429], [-6.31, 5.101, -11.345], [-6.306, 3.22, -11.338], [-12.577, 5.115, -11.349], [-3.129, 5.074, -11.348], [-3.135, 3.194, -11.306], [-9.435, 5.109, -11.283], [-9.414, 3.232, -11.268], [-4.714, 0.573, -10.467], [-11.033, 2.551, -10.471], [-1.556, 0.579, -10.442], [-11.027, 0.594, -10.432], [-7.863, 0.59, -10.407], [-4.731, 2.531, -10.448], [-1.548, 2.535, -10.446], [-7.843, 2.54, -10.388], [-4.717, 5.1, -8.634], [-11.021, 3.211, -8.647], [-1.566, 5.102, -8.622], [-11.018, 5.107, -8.614], [-1.562, 3.207, -8.636], [-4.72, 3.204, -8.634], [-7.86, 5.104, -8.597], [-7.858, 3.214, -8.592], [-3.144, 0.58, -7.728], [-9.443, 0.584, -7.715], [-6.281, 0.583, -7.714], [-0.003, 0.584, -7.711], [-3.142, 2.544, -7.726], [-9.448, 2.547, -7.718], [-12.581, 2.545, -7.713], [-6.281, 2.544, -7.702], [-6.288, 0.008, -5.894], [-6.289, 3.213, -5.897], [-3.146, 0.008, -5.902], [-3.145, 3.21, -5.913], [-12.582, 0.009, -5.894], [-12.581, 3.212, -5.905], [-9.438, 0.009, -5.895], [-9.44, 3.212, -5.907], [-7.864, 2.55, -4.994], [-7.864, 0.584, -4.994], [-4.718, 2.55, -4.994], [-4.718, 0.584, -4.994], [-1.573, 2.55, -4.994], [-1.573, 0.584, -4.994], [-11.009, 2.55, -4.994], [-11.009, 0.584, -4.994], [-4.718, 0.012, -3.178], [-4.718, 3.217, -3.178], [-1.573, 0.012, -3.178], [-1.573, 3.217, -3.178], [-11.009, 0.012, -3.178], [-11.009, 3.217, -3.178], [-7.864, 0.012, -3.178], [-7.864, 3.217, -3.178], [-6.291, 2.55, -2.27], [-6.291, 0.584, -2.27], [-3.145, 2.55, -2.27], [-3.145, 0.584, -2.27], [-12.582, 2.55, -2.27], [-12.582, 0.584, -2.27], [-9.436, 2.55, -2.27], [-9.436, 0.584, -2.27], [-3.145, 0.012, -0.454], [-3.145, 3.217, -0.454], [-12.582, 0.012, -0.454], [-12.582, 3.217, -0.454], [-9.436, 0.012, -0.454], [-9.436, 3.217, -0.454], [-6.291, 0.012, -0.454], [-6.291, 3.217, -0.454], [-4.718, 2.55, 0.454], [-4.718, 0.584, 0.454], [-1.573, 2.55, 0.454], [-1.573, 0.584, 0.454], [-11.009, 2.55, 0.454], [-11.009, 0.584, 0.454], [-7.864, 2.55, 0.454], [-7.864, 0.584, 0.454], [-1.573, 0.012, 2.27], [-1.573, 3.217, 2.27], [-11.009, 0.012, 2.27], [-11.009, 3.217, 2.27], [-7.864, 0.012, 2.27], [-7.864, 3.217, 2.27], [-4.718, 0.012, 2.27], [-4.718, 3.217, 2.27], [-3.145, 2.55, 3.178], [-3.145, 0.584, 3.178], [-12.582, 2.55, 3.178], [-12.582, 0.584, 3.178], [-9.436, 2.55, 3.178], [-9.436, 0.584, 3.178], [-6.291, 2.55, 3.178], [-6.291, 0.584, 3.178], [-12.582, 0.012, 4.994], [-12.582, 3.217, 4.994], [-9.436, 0.012, 4.994], [-9.436, 3.217, 4.994], [-6.291, 0.012, 4.994], [-6.291, 3.217, 4.994], [-3.145, 0.012, 4.994], [-3.145, 3.217, 4.994], [-1.571, 2.55, 5.904], [-1.572, 0.586, 5.909], [-11.011, 2.548, 5.891], [-11.012, 0.589, 5.896], [-7.863, 2.551, 5.906], [-7.863, 0.587, 5.906], [-4.72, 2.547, 5.885], [-4.72, 0.589, 5.892], [-4.727, 5.111, 7.708], [-11.02, 5.112, 7.715], [-4.727, 3.22, 7.688], [-11.02, 3.22, 7.699], [-7.868, 5.112, 7.733], [-1.574, 5.109, 7.736], [-7.864, 3.214, 7.725], [-1.57, 3.211, 7.725], [-3.17, 2.543, 8.583], [-9.457, 2.545, 8.598], [-3.164, 0.589, 8.615], [-9.458, 0.592, 8.614], [-6.275, 2.547, 8.613], [-6.284, 0.59, 8.631], [-12.567, 2.544, 8.622], [-12.578, 0.585, 8.649], [-3.188, 3.237, 10.385], [-9.476, 3.242, 10.4], [-6.251, 3.239, 10.43], [-3.193, 5.115, 10.449], [-9.486, 5.121, 10.453], [-12.56, 3.23, 10.452], [-6.278, 5.12, 10.478], [-12.566, 5.115, 10.504], [-1.595, 2.514, 11.152], [-7.856, 2.538, 11.17], [-7.891, 0.623, 11.194], [-1.603, 0.596, 11.24], [-4.728, 0.645, 11.356], [-11.015, 0.649, 11.37], [-4.701, 2.603, 11.431], [-10.995, 2.592, 11.438], [-8.095, 0.791, 13.258], [-1.92, 0.876, 13.286], [-8.286, 3.383, 13.391], [-1.92, 3.45, 13.396], [-4.748, 0.76, 13.498], [-10.954, 0.79, 13.548], [-10.962, 3.401, 13.802], [-4.654, 3.285, 13.858], [-0.277, 2.107, 14.802], [-6.574, 4.649, 14.844], [-6.678, 2.093, 15.002], [-0.348, 4.688, 15.003], [-9.307, 2.112, 15.281], [-3.022, 4.692, 15.332], [-2.887, 2.115, 15.44], [-9.198, 4.7, 15.513], [-4.944, 0.85, 16.534], [-11.241, 3.418, 16.622], [-4.954, 3.384, 16.608], [-11.254, 0.859, 16.543], [-1.236, 0.857, 17.143], [-7.524, 3.378, 17.138], [-1.229, 3.415, 17.135], [-7.508, 0.839, 17.17], [-3.275, 4.678, 18.22], [-9.546, 2.117, 18.231], [-3.254, 2.125, 18.224], [-9.546, 4.674, 18.22], [-5.843, 4.667, 18.777], [-12.12, 2.126, 18.766], [-5.837, 2.117, 18.827], [-12.137, 4.686, 18.841], [-7.851, 0.852, 19.923], [-1.584, 3.405, 19.882], [-7.863, 3.389, 19.901], [-1.584, 0.842, 19.889], [-4.133, 0.832, 20.455], [-10.412, 3.396, 20.437], [-4.128, 3.391, 20.461], [-10.402, 0.856, 20.46], [-6.143, 4.652, 21.565], [-12.458, 2.144, 21.496], [-6.172, 2.12, 21.638], [-12.389, 4.682, 21.637], [-8.717, 4.672, 22.165], [-2.478, 2.118, 22.069], [-8.697, 2.141, 22.096], [-2.426, 4.664, 22.091]]}}], "notes_on_the_results": {"notes": ["the search could add or remove atoms at the chemical potentials given, as if from a reservoir, and the interface energy includes what that gained; had the two crystals been their only source, with pure elements left over or the alloy's proportions shifted, the same cells would give 2.25 J/m², or less if those elements reacted in turn"]}, "run_times": ["structure search with the learned potential PET-MAD, 3 runs (149 to 225 atoms): 727 to 1,191 s each on 16 vCPUs (AMD EPYC).", "r²SCAN relaxation in our DFT code, 3 runs (149 to 225 atoms): 245 to 896 s each on 16 vCPUs (AMD EPYC).", "r²SCAN single point in our DFT code (149 atoms): 1,852 s on 16 vCPUs (Intel Xeon).", "r²SCAN single point in our DFT code, 2 runs (216 to 225 atoms): 341 to 348 s each on 16 vCPUs (AMD EPYC, Intel Xeon)."]}